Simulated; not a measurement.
{"formula": "Ba6Y2Fe4O15", "space_group": "P2/c", "property": "effective masses", "method": {"name": "r²SCAN+U without spin–orbit coupling or phonons, as the bare bands' conductivity masses, averaged over each edge's carriers at 300 K", "program": "The DFT code and BoltzTraP2 26.3.1"}, "notes": ["A carrier's mass is the harmonic mean over directions.", "The distance to the next band is the least at one k-point, among the states within 0.1 eV of the edge.", "The moments are held in their order, which a real crystal may have lost at 300 K. Another order, even of nearly the same energy, can halve or double a heavy mass.", "Values are capped at 50 mₑ. A heavier mass is only rough, and the interpolation's noise can make it far too light.", "These masses can depend strongly on the U, and with the same U two codes differed by a quarter in one of our tests. Real carriers in such a crystal may hop as small polarons, which are left out.", "The remaining notes are on the crystal's structure and ground state.", "In our tests on oxides, the gap in r²SCAN with a U missed measured ones by 0.5 eV on average, and was about as often too wide as too narrow.", "r²SCAN+U can choose the wrong magnetic order, or give one to a crystal that really has none."], "caution": "Some of these results are doubtful; see the notes after them.", "values": {"electron_mass_mₑ": "over 50", "electron_masses_by_direction_mₑ": {"along a": 49, "along b": "over 50", "along c": "over 50"}, "electron_density_of_states_mass_mₑ": 15, "effective_density_of_conduction_states_at_300_K_per_cm3": 1.4e+21, "distance_to_the_next_conduction_band_of_its_spin_eV": 0.0, "hole_mass_mₑ": 20, "hole_masses_by_direction_mₑ": {"along c": 7.9, "normal to the bc plane": "over 50", "along b": "over 50"}, "hole_density_of_states_mass_mₑ": 8.2, "effective_density_of_valence_states_at_300_K_per_cm3": 5.9e+20, "distance_to_the_next_valence_band_of_its_spin_eV": 0.0}, "structure": {"cell": {"a": 8.047, "b": 5.989, "c": 18.468, "beta": 91.18}, "sites": [["Ba", "2e", 0, 0.2137, 0.25], ["Ba", "2f", 0.5, 0.1651, 0.25], ["Ba", "4g", 0.0252, 0.2512, 0.5892], ["Ba", "4g", 0.4982, 0.2539, 0.5773], ["Y", "4g", 0.2461, 0.2473, 0.409], ["Fe", "4g", 0.2301, 0.2797, 0.7653], ["Fe", "4g", 0.2452, 0.2453, 0.0601], ["O", "2e", 0, 0.7048, 0.25], ["O", "4g", 0.0417, 0.2678, 0.1094], ["O", "4g", 0.2309, 0.4809, 0.991], ["O", "4g", 0.2326, 0.016, 0.5033], ["O", "4g", 0.2519, 0.0607, 0.8391], ["O", "4g", 0.2744, 0.4391, 0.3049], ["O", "4g", 0.3067, 0.1616, 0.6802], ["O", "4g", 0.4715, 0.2584, 0.0891]], "relaxed_in": "r²SCAN+U (U = 2.5 eV on Fe)", "starting_structure": "a calculated one from the Materials Project"}, "ground_state": {"method": "r²SCAN+U", "program": "dft", "energy_above_hull_meV_per_atom": 0, "magnetic_order": "antiferromagnetic"}, "notes_on_the_results": {"notes": ["Electrons: 49.4 mₑ along a, 52 along b and 320 along c, with a harmonic mean of 70. Their density-of-states mass, with all bands and valleys, is 14.6 mₑ. At the edge's own wavevector, the next band of its spin lies 0.01 eV higher. Among the states within 0.1 eV of the edge, that vertical distance falls to zero.", "Holes: 7.87 mₑ along c, 70 normal to the bc plane and 100 along b, with a harmonic mean of 19.8. Their density-of-states mass, with all bands and valleys, is 8.17 mₑ. At the edge's own wavevector, the next band of its spin lies 0.09 eV lower. Among the states within 0.1 eV of the edge, that vertical distance falls to zero.", "The magnetic cell is twice as large as the crystal's primitive cell. That folds the bands, so the next band can be the same one, brought from another wavevector."], "on_the_method": {"known_error": "We have no test on magnets or on bands as narrow as its electrons' and holes', whose masses depend strongly on the functional and the U, and whose real carriers often hop as small polarons."}}, "run_times": {"this_property": ["r²SCAN+U single point with band energies, 9 runs (108 atoms, 24 k-points, spin-polarised): from 3.0 min (bands at 14 k-points) to 15 min (bands at 104 k-points) on 16 vCPUs (AMD EPYC), summing to 87 min.", "BoltzTraP2, band interpolation and Boltzmann transport (108 atoms, 72 bands, 94 irreducible k-points): 7 s on 4 vCPUs (AMD EPYC).", "Together these used 23 vCPU-hours."]}}